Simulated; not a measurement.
{"formula": "ZnTe", "space_group": "P6_3mc", "property": "point defect", "of": {"defect": "Te vacancy"}, "method": {"name": "HSE06 supercell at one k-point, with the atoms held where r²SCAN+rVV10 left them after a search in PBEsol, and corrected for its size", "program": "VASP 6.6.1, with our DFT code for the band gap and the permittivities, and pydefect 0.10.1 for the correction", "known_error": "Seven anion vacancies' levels were 0.5 eV from measured ones on average."}, "notes": ["Charges from +2 to −4 were calculated, in a supercell of 48 atoms whose images lie 11.1 Å apart. There, at one mean-value k-point, away from Γ, VASP relaxed 21 defect structures with PBEsol, and then, with r²SCAN+rVV10, the best at each charge that the defect held. A relaxation stops, often at its first step in the second functional, once it is predicted to gain under 4 meV more in the first or 8 meV in the second, and that gain is counted. One that runs out of steps may have up to 50 meV left. The size correction (after Kumagai and Oba) uses a static permittivity of 9.8 to 10.3 by axis.", "Only the nearest neighbours are listed, so longer bonds may be left out.", "The remaining notes are on the crystal's structure and ground state.", "A real form can lie above another if it is made at high pressure or temperature. DFT can also misrank two forms, as r²SCAN puts rutile above anatase, and hcp Co above bcc.", "The gap in r²SCAN+rVV10 is typically 20 to 30% too narrow, by our tests.", "With spin–orbit coupling a gap in r²SCAN+rVV10 is usually too narrow, so it needn't be nearer the real one than the gap without."], "caution": "Some of these results are doubtful; see the notes after them.", "values": {"host_band_gap_eV": 2.34, "stable_charges": [2, 0, -2], "further_charges_may_be_stable": true, "transition_levels": [{"charges": "+2/0", "above_valence_band_eV": 0.91, "below_conduction_band_eV": 1.43}, {"charges": "0/-2", "above_valence_band_eV": 1.61, "below_conduction_band_eV": 0.73}]}, "structure": {"cell": {"a": 4.288, "c": 7.065}, "sites": [["Zn", "2b", "1/3", "2/3", 0], ["Te", "2b", "1/3", "2/3", 0.3732]], "relaxed_in": "r²SCAN+rVV10", "starting_structure": "a measured one from the Crystallography Open Database"}, "ground_state": {"method": "r²SCAN+rVV10", "program": "our DFT code", "energy_above_hull_meV_per_atom": 6, "magnetic_order": "none"}, "notes_on_the_results": {"notes": ["VASP then ran HSE06 on seven of the defect's structures and on the perfect cell, with the atoms held. Those are the states that were stable in r²SCAN or might become so, and the hybrid hasn't tested any other charge. The valence-band top is the perfect cell's highest level, moved by r²SCAN's step from its k-point to the true top, and the gap of 2.3 eV is HSE06's by our DFT code. These values leave out spin–orbit coupling, which narrows the ground state's gap by 0.28 eV.", "The study in r²SCAN has these doubts. A charge more negative than −2 would be unusual for this defect, and isn't counted. Its last electrons may be trapped on the host's atoms beside it. With the Fermi level at the conduction-band bottom, Zn on Te's site and a distant vacancy of Zn together cost 0.8 eV less, so there this vacancy may turn into such a pair. Whether a charge more negative than −2 is stable isn't known, since that turns on an energy that this method can't give. The hybrid ran only on its structures, so a level beside a charge of −3 isn't settled here either.", "As the Fermi level rises through the gap, the defect's charge goes from +2 to 0, then −2. (+2/0) lies 0.91 eV above the valence-band top and 1.43 eV below the conduction-band bottom. It takes more than one electron at once (negative U), and there the charge +1 lies 0.47 eV higher. (0/−2) lies 1.61 eV above the valence-band top and 0.73 eV below the conduction-band bottom. It takes more than one electron at once (negative U), and there the charge −1 lies 0.16 eV higher.", "Counting from the valence-band top, the study from r²SCAN+rVV10's energies, in the same gap, has (+2/0) at 0.76 eV; (0/−2) at 1.46 eV; (−2/−3) at 2.31 eV. Not all of that study's levels are settled.", "At a charge of +2, its 4 nearest Zn (at first 2.63 Å away) move about 0.6 Å outwards. At a charge of 0, one Zn atom nearby moves 1.2 Å towards the site, and then has 1 Zn at 2.45 Å and 2 Te at 2.79 Å. At a charge of −2, one Zn atom nearby moves 1.5 Å towards the site, and then has 1 Zn at 2.44 Å and 2 Te at 2.88 to 2.92 Å, while one other Zn atom moves 1.4 Å towards the site.", "The remaining notes are on the crystal's structure and ground state.", "The crystal lies 6 meV per atom above another structure of this formula, a measured one (COD 1540181) in space group F-43m."]}, "run_times": {"this_property": ["Our DFT code, r²SCAN single point, 2 runs (4 atoms): 5 s (108 k-points) and 8 s (486 k-points) on 4 vCPUs (AMD EPYC).", "Our DFT code, r²SCAN single point with band energies, 3 runs (4 atoms): from 5 s (108 k-points, bands at 3 k-points) to 9 s (108 k-points, bands at 64 k-points) on 4 vCPUs (AMD EPYC), summing to 21 s.", "Our DFT code, HSE06 single point with band energies (4 atoms, 108 k-points, bands at 2 k-points): 36 s on 16 vCPUs (AMD EPYC).", "Our DFT code, r²SCAN DFPT Γ-point phonons, permittivity and Born charges with their ground state (4 atoms, 196 k-points, 600-point k-mesh for the density and further k-points of its own for the field's response): 79 s on 4 vCPUs (AMD EPYC).", "pydefect, finite-size charge corrections, 30 runs: 2 to 3 s each on 4 vCPUs, summing to 69 s.", "Its runs, timed or not, include those on the perfect crystal, and the semilocal search for the defect's structures."]}}